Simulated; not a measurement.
{"formula": "CrSb3(PO4)6", "space_group": "R3", "property": "band gap", "method": {"name": "HSE06, without phonons or spin–orbit coupling, but for the values that name the coupling", "program": "dft", "known_error": "In our tests on 44 magnetic insulators of 3d metals, HSE06 missed the measured gap, mostly an edge of absorption, by 0.7 eV on average, and was usually too wide."}, "notes": ["The least direct gap is taken within one spin.", "HSE06's band edges were sought on its k-mesh, at points where the ground state's bands lie at or near their edges, and where its own levels pointed to a narrower gap. So a place that symmetry doesn't fix is usually taken from those bands, and is only rough.", "Excitations within a partly filled d shell can absorb light far below this gap.", "That is with the moments along c, and is only an estimate, since a magnet's band edges may be other states in the two methods.", "Coordinates of k are in the reciprocal axes of the conventional cell.", "The remaining notes are on the crystal's structure and ground state.", "r²SCAN+U can choose the wrong magnetic order, or give one to a crystal that really has none."], "caution": "The crystal's structure or ground state is in some doubt; see the notes after the results.", "structure": {"cell": {"a": 8.295, "c": 22.231}, "sites": [["Cr", "3a", 0, 0, -0.0003], ["Sb", "3a", 0, 0, 0.2088], ["Sb", "3a", 0, 0, 0.4943], ["Sb", "3a", 0, 0, 0.7029], ["P", "9b", 0.0016, 0.7127, 0.6028], ["P", "9b", 0.0033, 0.2853, 0.0994], ["O", "9b", -0.0011, 0.8029, 0.5422], ["O", "9b", 0.0322, 0.2019, 0.4416], ["O", "9b", 0.0819, 0.22, 0.7537], ["O", "9b", 0.0819, 0.2197, 0.0511], ["O", "9b", 0.1434, 0.4611, 0.8275], ["O", "9b", 0.1638, 0.6938, 0.9297], ["O", "9b", 0.1938, 0.7527, 0.6166], ["O", "9b", 0.1978, 0.7527, 0.3187]], "relaxed_in": "r²SCAN+U (U = 1 eV on Cr)", "starting_structure": "a calculated one from the Alexandria database"}, "values": {"band_gap_eV": 4.1, "gap_type": "indirect", "valence_top_at": "near k = (0.73, −0.36, 0.02)", "conduction_bottom_at": "Γ", "least_direct_gap_eV": 4.16, "least_direct_gap_at": "Γ", "band_gap_with_spin_orbit_eV": 4.11, "sizes_of_the_largest_moments_within_atomic_spheres_μB": {"Cr": 2.45}}, "ground_state": {"method": "r²SCAN+U", "program": "dft", "energy_above_hull_meV_per_atom": 0, "band_gap_eV": 2.78, "band_gap_with_spin_orbit_eV": 2.79, "magnetic_order": "ferromagnetic", "kind_of_order_is_decided_in_this_method": false}, "notes_on_the_results": {"notes": ["Both edges belong to the majority spin.", "The gap with spin–orbit coupling is HSE06's, plus the 0.01 eV that the coupling adds to the gap in r²SCAN+U on this structure.", "The remaining notes are on the crystal's structure and ground state.", "The magnetic order is undecided, since the lowest states are too close to rank with confidence. The spins lie 8.3 Å or more apart and hardly couple, so they would be paramagnetic at all but the lowest temperatures."]}, "run_times": {"this_property": ["HSE06 single point with band energies (34 atoms, 16 k-points, bands at 3 k-points, spin-polarised): 1.9 min on 16 vCPUs (AMD EPYC)."]}}